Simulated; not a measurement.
{"reaction": "Y(OMe)3 → YH(OMe)2 + HCHO", "what": "β-Hydride elimination from OMe in trimethoxoyttrium, in the gas", "ligands": {"OMe": "methoxo"}, "about": "Each species is calculated as one uncharged molecule in vacuum, in its lowest form found, whatever its form in a real solid, liquid or vapour. Molecules are chosen to fill series, and some have never been made.", "series": ["β-Hydride elimination from OMe in M(OMe)3, in the gas", "β-Hydride elimination from X in YX3, in the gas"], "method": {"program": "The DFT code, in Gaussian basis sets, with all electrons and scalar relativity (X2C).", "structures": "Shapes, conformers and spins were searched with the learned potential OrbMol-v2. The lowest few of each spin were then relaxed in PBE0-D3(BJ), which also gave the harmonic vibrations. That used x2c-TZVPPall on C and H, and the energies' basis on other atoms.", "energies": "Single points on those structures, each with a search for lower electronic states, in x2c-TZVPPall (quadruple zeta from K on) with added diffuse functions, and with no counterpoise correction. Open shells are unrestricted, and so is a singlet where that lowers it. Each species has the spin that is lowest in ωB97M-V, which is the main method. ωB97M(2) is a double hybrid.", "CCSD(T)": "On restricted Hartree–Fock orbitals, in x2c-TZVPPall, plus MP2's change on going to x2c-QZVPPall with added diffuse functions. Hf to Hg instead have cc-pwCVTZ-PP and cc-pwCVQZ-PP, with core potentials. The valence is correlated, with any shells just under it, and the rest is frozen. It isn't extrapolated to a complete basis.", "thermal_terms": "An ideal gas at 1 bar, of rigid rotors with PBE0-D3(BJ)'s unscaled harmonic vibrations. The entropy of modes under about 100 cm⁻¹ is damped by Grimme's formula. Only one conformer counts, so entropies and free energies of floppy molecules are rough. All the methods share these terms, and the spin–orbit shift.", "charges_and_bond_orders": "Intrinsic charges and spin populations come from the DFT code's own form of intrinsic atomic orbitals, and bond orders are Wiberg–Mayer indices in similar orbitals.", "spin_orbit_coupling": "Its shift is that of self-consistent two-component PBE0, in a triple-zeta basis with spin–orbit core potentials on heavy atoms. A light degenerate radical has its first-order lowering instead, and a free F, Cl or Br atom has its hydride's shift plus that lowering (an atom's from the DFT code's built-in PBE atom)."}, "check_against_measurements": "This kind of step is unchecked, as the check had no such case. On 16 measured enthalpies of reductive elimination (of H2, CH4, SiH4 or a halogen, mostly from groups 13 and 14), ωB97M-V is off by a mean of 11 kJ/mol (3.7%), and passes the marks that were set beforehand.", "check_of_the_search": "Of 139 random reactions that were searched again, with 2.5 times the effort and other random starts, 0 of 263 species and 2 of 32 saddles came out over 4 kJ/mol lower. The largest fall in a barrier was 41 kJ/mol (13%). The reaction enthalpies moved by a mean of 0.1 kJ/mol (0.04%). That leaves out 1 whose repeat hadn't ended.", "products_less_reactants": {"enthalpy_at_298_K_kJ_per_mol": {"ωB97M-V": 261.8, "PBE0-D3(BJ)": 273.5, "r²SCAN-D4": 274.6, "ωB97M(2)": 263.6, "CCSD(T)": 263.0}, "agreement": "The 5 values agree on its sign. They span 13 kJ/mol, or 5% of ωB97M-V's.", "its_parts_kJ_per_mol": {"ωB97M-V electronic energy": 285.4, "spin–orbit shift": 0.0, "PBE0-D3(BJ) zero-point energy": -25.6, "heating to 298 K": 2.0}, "PBE0-D3(BJ)_entropy_at_298_K_J_per_mol_K": 158, "ωB97M-V_Gibbs_energy_at_1_bar_kJ_per_mol": {"298 K": 215, "500 K": 180, "700 K": 146}, "D3(BJ)_dispersion's_part_of_PBE0's_value_kJ_per_mol": 4.4}, "barrier": {"path": "One step, in the reactant's spin, in which a hydrogen moves from the ligand's β carbon to the centre, through a four-membered ring. No other mechanism was searched, and one may be faster.", "search": "It's the lowest found in 32 tries with the learned potential OrbMol-v2, refined in PBE0-D3(BJ). Only the potential's own saddle, which lies close by, was followed downhill to both sides.", "check_against_measurements": "This reaction counts as unchecked, as the check had too few cases like it. A check on 9 measured activation energies (of β-hydride elimination from alkyls of B, Al and Ga, and of the decay of SiH4, Si2H6 and GeH4) missed its marks, as only 5 gave a saddle in PBE0. With ωB97M-V added for such saddles, 9 of the same cases give one, and ωB97M-V is off by a mean of 10 kJ/mol (6.3%), and most on Si2H6, whose saddle lies under its products. Its changes between like molecules are 83% off, and too few are clear for a verdict.", "notes": ["In enthalpy the saddle lies below the separate products, so parting those takes more than this barrier."], "from_the_separate_reactants_to_the_saddle_without_tunnelling": {"enthalpy_at_298_K_kJ_per_mol": {"ωB97M-V": 178.6, "PBE0-D3(BJ)": 189.4, "r²SCAN-D4": 185.3, "ωB97M(2)": 180.0, "CCSD(T)": 178.2}, "agreement": "The 5 values agree on its sign. They span 11 kJ/mol, or 6% of ωB97M-V's.", "its_parts_kJ_per_mol": {"ωB97M-V electronic energy": 198.3, "spin–orbit shift": 0.0, "PBE0-D3(BJ) zero-point energy": -18.8, "heating to 298 K": -0.9}, "PBE0-D3(BJ)_entropy_at_298_K_J_per_mol_K": -2, "ωB97M-V_Gibbs_energy_at_1_bar_kJ_per_mol": {"298 K": 179, "500 K": 178, "700 K": 177}, "D3(BJ)_dispersion's_part_of_PBE0's_value_kJ_per_mol": -1.6}, "saddle_in_PBE0-D3(BJ)": {"imaginary_wavenumber_cm⁻¹": 237, "breaking": [{"bond": "C–H", "length_Å": 2.772, "order": 0.06}, {"bond": "Y–O", "length_Å": 2.388, "order": 0.29}], "forming": [{"bond": "Y–H", "length_Å": 2.063, "order": 0.67}], "moving_hydrogen's_intrinsic_charge_e": -0.47, "centre's_intrinsic_charge_e": 1.28, "atoms_Å": "Y 0.000 0.000 0.000; C -3.086 -0.046 -0.374; O -2.199 0.773 -0.517; H -2.921 -1.116 -0.549; H -4.088 0.284 -0.061; H -1.089 -1.537 0.839; C 1.773 -0.827 -2.767; O 0.952 -0.541 -1.690; H 2.831 -0.667 -2.523; H 1.536 -0.190 -3.629; H 1.661 -1.870 -3.087; C 1.631 2.055 2.151; O 0.887 1.232 1.323; H 1.692 3.075 1.752; H 2.657 1.686 2.268; H 1.187 2.118 3.153"}}, "rates": {"method": "Transition-state theory for this one path, with no tunnelling or recrossing. It's capped where the step or its reverse would outrun the collisions of hard spheres 5 Å across. It's the forward rate alone, in the high-pressure limit, so a small molecule at a reactor's pressure can be far slower, and a surface far faster. The rates aren't checked against measurements, and an error of 10 kJ/mol changes one 8-fold at 300 °C. The methods share their entropies, whose error can be tenfold too, and isn't in the spread.", "200 °C": {"log10_of_the_rate_per_s": {"ωB97M-V": -10.6, "PBE0-D3(BJ)": -11.9, "r²SCAN-D4": -12.0, "ωB97M(2)": -10.8, "CCSD(T)": -10.7}, "spread_across_methods_in_powers_of_ten": 1.4, "in_ωB97M-V": {"set_by": "the products' parting", "ΔH_kJ_per_mol": 261, "log10_of_the_prefactor_of_exp(−ΔH/RT)_per_s": 18.3}}, "300 °C": {"log10_of_the_rate_per_s": {"ωB97M-V": -5.5, "PBE0-D3(BJ)": -6.5, "r²SCAN-D4": -6.6, "ωB97M(2)": -5.6, "CCSD(T)": -5.6}, "spread_across_methods_in_powers_of_ten": 1.2, "in_ωB97M-V": {"set_by": "the products' parting", "ΔH_kJ_per_mol": 261, "log10_of_the_prefactor_of_exp(−ΔH/RT)_per_s": 18.3}}, "400 °C": {"log10_of_the_rate_per_s": {"ωB97M-V": -1.9, "PBE0-D3(BJ)": -2.8, "r²SCAN-D4": -2.9, "ωB97M(2)": -2.0, "CCSD(T)": -2.0}, "spread_across_methods_in_powers_of_ten": 1.0, "in_ωB97M-V": {"set_by": "the products' parting", "ΔH_kJ_per_mol": 260, "log10_of_the_prefactor_of_exp(−ΔH/RT)_per_s": 18.3}}}, "species": [{"species": "Y(OMe)3", "name": "trimethoxoyttrium", "formula": "C3H9O3Y", "spin": "singlet", "starts_relaxed": {"by the learned potential": 32, "by DFT, until clearly higher": 1}, "in_PBE0-D3(BJ)": {"bonds_to_the_centre": [{"ligand": "OMe", "count": 3, "distances_Å": {"Y–O": 2.024}, "bond_order": 0.88, "relaxed_force_constant_N_per_m": 293, "ligand's_intrinsic_charge_e": -0.48}], "angles_degrees": {"O–Y–O": [120]}, "centre's_charge_e": {"intrinsic": 1.44, "Bader": 2.24}, "dipole_moment_D": 0.01, "highest_filled_level_eV": -7.12, "orbital_gap_eV": 5.73, "zero_point_energy_kJ_per_mol": 321.5, "entropy_at_298_K_J_per_mol_K": 473, "strongest_harmonic_infrared_bands_[cm⁻¹,km/mol]": [[201, 104], [471, 345], [1194, 1306], [2980, 461], [3036, 342]], "atoms_Å": "Y 0.000 0.000 0.000; C -3.337 -0.596 0.352; O -1.983 -0.347 0.210; H -3.644 -1.484 -0.215; H -3.938 0.248 -0.010; H -3.607 -0.762 1.402; C 1.661 -1.205 -2.722; O 0.982 -0.712 -1.621; H 1.700 -0.466 -3.532; H 1.179 -2.106 -3.123; H 2.697 -1.468 -2.471; C 1.662 1.790 2.378; O 0.993 1.060 1.410; H 0.967 2.230 3.105; H 2.240 2.611 1.935; H 2.367 1.161 2.936"}}, {"species": "YH(OMe)2", "name": "hydridodimethoxoyttrium", "formula": "C2H7O2Y", "spin": "singlet", "starts_relaxed": {"by the learned potential": 32, "by DFT, until clearly higher": 1}, "in_PBE0-D3(BJ)": {"bonds_to_the_centre": [{"ligand": "H", "count": 1, "distances_Å": {"Y–H": 2.03}, "bond_order": 0.73, "relaxed_force_constant_N_per_m": 109, "ligand's_intrinsic_charge_e": -0.48}, {"ligand": "OMe", "count": 2, "distances_Å": {"Y–O": 2.006}, "bond_order": 0.94, "relaxed_force_constant_N_per_m": 308, "ligand's_intrinsic_charge_e": -0.45}], "angles_degrees": {"H–Y–O": [118], "O–Y–O": [123]}, "centre's_charge_e": {"intrinsic": 1.37, "Bader": 2.17}, "dipole_moment_D": 2.6, "highest_filled_level_eV": -6.5, "orbital_gap_eV": 4.96, "zero_point_energy_kJ_per_mol": 225.8, "entropy_at_298_K_J_per_mol_K": 412, "strongest_harmonic_infrared_bands_[cm⁻¹,km/mol]": [[520, 340], [1188, 646], [1213, 298], [1396, 438], [2992, 259]], "atoms_Å": "Y 0.000 0.000 0.000; H -1.191 -1.488 -0.700; C 0.816 0.130 3.288; O 0.447 0.022 1.955; H 1.902 0.241 3.393; H 0.514 -0.757 3.856; H 0.349 1.003 3.760; C 1.151 2.412 -2.085; O 0.643 1.392 -1.293; H 1.991 2.920 -1.596; H 1.507 2.025 -3.046; H 0.384 3.166 -2.297"}}, {"species": "HCHO", "name": "formaldehyde", "formula": "CH2O", "smiles": "C=O", "spin": "singlet"}], "run_times": ["search over shapes, conformers and spins, with the learned potential OrbMol-v2, 3 runs (4 to 16 atoms): 12 to 73 s each on 4 vCPUs (AMD EPYC, Intel Xeon).", "PBE0-D3(BJ) relaxations and vibrations, in the DFT code (16 atoms): 116 s on 8 vCPUs (AMD EPYC).", "single points in four functionals, with PBE0's charges and bond orders, in the DFT code, 2 runs (16 atoms): 115 to 144 s each on 8 vCPUs (AMD EPYC).", "PBE0-D3(BJ) relaxations and vibrations, in the DFT code, 2 runs (4 to 12 atoms): 8 to 180 s each on 4 vCPUs (AMD EPYC).", "single points in four functionals, with PBE0's charges and bond orders, in the DFT code, 2 runs (4 to 12 atoms): 11 to 135 s each on 4 vCPUs (AMD EPYC).", "PBE0 single points without and with spin–orbit coupling, in the DFT code, 4 runs (4 to 16 atoms): 3 to 16 s each on 4 vCPUs (AMD EPYC).", "CCSD(T) in a triple-zeta basis, and MP2 in a quadruple-zeta one, in the DFT code, 3 runs (12 to 16 atoms): 55 to 297 s each on 16 vCPUs (AMD EPYC, Intel Xeon).", "CCSD(T) in a triple-zeta basis, and MP2 in a quadruple-zeta one, in the DFT code (4 atoms): 4 s on 4 vCPUs (AMD EPYC).", "search for the saddle point, with the learned potential OrbMol-v2 (16 atoms): 276 s on 4 vCPUs (AMD EPYC).", "PBE0-D3(BJ) saddle search and vibrations, in the DFT code (16 atoms): 248 s on 8 vCPUs (AMD EPYC)."]}